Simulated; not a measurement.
{"formula": "SrCu2(SeO3)2Cl2", "space_group": "P2_1", "property": "relaxed structure and formation energy", "method": {"name": "r²SCAN+U (U = 3 eV on Cu)", "program": "dft", "known_error": "On oxides, oxysalts and halides of mono- and divalent Cu in our tests, each left out of the fit of its elements' energies, it missed measured formation enthalpies by 0.02 eV per atom on average. Its competing phases and elements may have used one too. Put on one zero, their energies agreed within 0.13 meV per atom in nine of ten, but about one magnetic run in fifty ended in another state."}, "notes": ["A learned potential took the relaxation's first steps, and DFT finished it. No distortion of lower symmetry was looked for, except any that an order of spins or orbitals brings, so the crystal may be unstable against one.", "The hull is built from a list of measured and predicted phases of these elements, in the same method. Most of those were relaxed by a learned potential and then loosely by DFT, which in a few left the potential's cell as it was.", "The energies of the metals with a U, and of O₂, F₂ and Cl₂, each have a shift that is fitted to measured formation enthalpies.", "A label such as Cu1 counts that element's sites, in the structure's order.", "Our list of phases has no other structure of this formula, so none was compared.", "In our tests on ten oxides and oxychlorides of divalent Cu, the gap in r²SCAN with a U missed measured ones by 0.4 eV on average, and was from 1.0 too narrow to 0.4 too wide.", "r²SCAN+U can choose the wrong magnetic order, or give one to a crystal that really has none."], "caution": "Some of these results are doubtful; see the notes after them.", "structure": {"cell": {"a": 7.183, "b": 7.228, "c": 8.071, "beta": 96.02}, "sites": [["Sr", "2a", 0.1261, 0, 0.0699], ["Cu", "2a", 0.3019, 0.9877, 0.5901], ["Cu", "2a", 0.3636, 0.5038, 0.0993], ["Se", "2a", 0.1278, 0.653, 0.3826], ["Se", "2a", 0.3549, 0.3593, 0.7874], ["Cl", "2a", 0.122, 0.7522, 0.7826], ["Cl", "2a", 0.4435, 0.288, 0.3724], ["O", "2a", 0.106, 0.1757, 0.614], ["O", "2a", 0.1425, 0.6244, 0.1708], ["O", "2a", 0.1887, 0.8833, 0.3842], ["O", "2a", 0.2083, 0.3357, 0.9454], ["O", "2a", 0.4385, 0.1365, 0.7669], ["O", "2a", 0.4687, 0.9414, 0.0725]], "relaxed_in": "r²SCAN+U (U = 3 eV on Cu)", "before_relaxation": {"source": "a calculated one from the Materials Project", "space_group": "P2_1", "cell": {"a": 7.258, "b": 7.315, "c": 8.173, "beta": 96.05}, "sites": [["Sr", "2a", 0.126, 0, 0.0698], ["Cu", "2a", 0.3027, 0.9853, 0.5897], ["Cu", "2a", 0.364, 0.5043, 0.0974], ["Se", "2a", 0.1288, 0.6506, 0.3833], ["Se", "2a", 0.3534, 0.3567, 0.7854], ["Cl", "2a", 0.1242, 0.7495, 0.7851], ["Cl", "2a", 0.4454, 0.2867, 0.3739], ["O", "2a", 0.107, 0.1735, 0.6149], ["O", "2a", 0.1433, 0.6214, 0.1706], ["O", "2a", 0.1885, 0.8821, 0.3838], ["O", "2a", 0.2071, 0.3358, 0.9464], ["O", "2a", 0.4367, 0.1313, 0.7681], ["O", "2a", 0.4688, 0.9396, 0.0736]]}}, "values": {"formation_energy_eV_per_atom": -1.362, "energy_above_hull_meV_per_atom": 0, "band_gap_eV": 2.04, "gap_is_direct": false, "least_direct_gap_eV": 2.08, "density_g_per_cm3": 4.3, "volume_Å3_per_atom": 16.03, "magnetic_order": "ferrimagnetic", "kind_of_order_is_decided_in_this_method": true, "net_moment_μB_per_formula_unit": 0.0, "dimensions_of_bonding": 3, "is_polar": true, "nearest_neighbours_Å": {"Se–O": 1.69, "Cu–O": 1.93, "Cu–Cl": 2.32, "Sr–O": 2.5}, "neighbours": {"Sr": "6 O at 2.50 to 2.83 Å and 2 Cl at 2.89 and 2.93 Å [1 more Cl at 3.78 Å]", "Cu1": "3 O (1 at 1.93, 1 at 1.96 and 1 at 1.98 Å) and 3 Cl (1 at 2.32, 1 at 2.72 and 1 at 3.03 Å) [CuO₃Cl₃ octahedron, uneven bonds, angles 81 to 102°]", "Cu2": "4 O (2 at 1.95, 1 at 1.98 and 1 at 1.99 Å) and 1 Cl at 2.71 Å", "Se1 and Se2": "3 O at 1.69 to 1.75 Å [SeO₃ trigonal pyramid]", "Cl1": "1 Cu at 2.72 Å and 2 Sr at 2.89 and 2.93 Å", "Cl2": "3 Cu (1 at 2.32, 1 at 2.71 and 1 at 3.03 Å)", "O1": "1 Se at 1.69 Å and 1 Cu at 1.98 Å (Se–O–Cu 131°)", "O2 and O4": "1 Se at 1.74 to 1.75 Å, 1 Cu at 1.95 to 1.99 Å (Se–O–Cu 93 to 119°) and 2 Sr at 2.67 to 2.83 Å", "O3 and O6": "1 Se at 1.71 to 1.72 Å, 1 Cu at 1.93 to 1.98 Å (Se–O–Cu 95 to 118°) and 1 Sr at 2.50 to 2.67 Å", "O5": "1 Se at 1.73 Å and 2 Cu at 1.95 and 1.96 Å"}, "shortest_distances_of_other_pairs_Å": {"Cu–Se": 2.72, "Cu–Cu": 3.29, "Sr–Cu": 3.64}, "lowest_mixture_of_other_formulas": [{"formula": "Sr3(Se2O5)(SeO3)Cl2", "space_group": "Pnma", "share_of_atoms": 0.41, "formation_energy_eV_per_atom": -2.067, "structure_is_from": "the Materials Project"}, {"formula": "Cu5(SeO3)4Cl2", "space_group": "P2_1/c", "share_of_atoms": 0.295, "formation_energy_eV_per_atom": -0.868, "structure_is_from": "the Materials Project"}, {"formula": "Cu5O2(SeO3)2Cl2", "space_group": "P2_1/c", "share_of_atoms": 0.218, "formation_energy_eV_per_atom": -0.861, "structure_is_from": "the Materials Project"}, {"formula": "CuCl2", "space_group": "C2/m", "share_of_atoms": 0.077, "formation_energy_eV_per_atom": -0.75, "structure_is_from": "the Materials Project"}], "energy_above_that_mixture_meV_per_atom": -13}, "notes_on_the_results": {"notes": ["Through its 2 Cl and 6 O, Sr shares faces with 2 Sr, edges with 1 Cu and 1 Se, and corners with 6 Cu and 4 Se. Through its 3 Cl and 3 O, Cu1 shares an edge with 1 Cu, and corners with 3 Sr, 3 Cu (Cu–Cl–Cu 133 to 146°) and 3 Se. Through its 1 Cl and 4 O, Cu2 shares edges with 1 Sr, 1 Cu and 1 Se, and corners with 3 Sr, 1 Cu (Cu–Cl–Cu 146°) and 2 Se. Through its 3 O, Se1 shares an edge with 1 Sr, and corners with 1 Sr and 3 Cu. Through its 3 O, Se2 shares an edge with 1 Cu, and corners with 3 Sr and 2 Cu.", "The formation energy is relative to fcc Sr (ferromagnetic in r²SCAN, unlike the real metal; the moments lower that metal by about 8 meV per Sr atom), Cu's fitted energy, trigonal Se, Cl₂'s fitted energy and O₂'s fitted energy.", "Its opposed Cu moments are equal, as in an antiferromagnet, and it counts as ferrimagnetic only because no symmetry relates their sites.", "Occupations of the d shells' natural orbitals, out of 1 for each spin, with U = 3 eV on Cu: Cu1, majority 1.00 × 2, 0.99 × 3 and minority 1.00 × 2, 0.99 × 2, 0.33; Cu2, majority 1.00 × 3, 0.99 × 2 and minority 1.00 × 3, 0.99, 0.33.", "The electrons with a U may settle in several states, and this is the lowest that a search found in this cell.", "The band gap runs from the top of the valence bands at the zone-boundary point k = (0.5, 0, −0.5) in the spin of the negative moments to the bottom of the conduction bands at the zone-boundary point k = (0.5, 0, −0.5) in the other. The least direct gap within one spin lies at a point near k = (0.43, 0, 0.29). Here k is in the reciprocal axes of the conventional cell."]}, "run_times": {"relaxation_and_ground_state": ["The learned potential PET-MAD, first guess at the structure, which DFT may not use (26 atoms): 12 s on 4 vCPUs (AMD EPYC).", "r²SCAN+U single point, 6 runs (26 atoms): from 24 s (18 k-points, spin-polarised, light settings) to 2.2 min (96 k-points, spin-polarised) on 4 vCPUs, summing to 4.8 min.", "r²SCAN+U single point, 22 runs (spin-polarised): from 16 s (26 atoms, 24 k-points, light settings) to 2.0 min (52 atoms, 60 k-points) on 16 vCPUs (AMD EPYC), summing to 12 min.", "r²SCAN+U single point (26 atoms, 120 k-points, spin-polarised): 5 s on one H100 GPU.", "r²SCAN+U search for the lowest filling of the orbitals, 2 runs (26 atoms, 8 k-points, spin-polarised, light settings): 20 s to 4.9 min each on 4 vCPUs.", "r²SCAN+U relaxation (26 atoms, 24 k-points, spin-polarised, 7 steps): 69 s on 4 vCPUs (AMD EPYC 9R45).", "r²SCAN+U single point with band energies (26 atoms, 120 k-points, bands at 74 k-points, spin-polarised): 89 s on 16 vCPUs (AMD EPYC).", "r²SCAN+U single point with band energies, 2 runs (26 atoms, 120 k-points, spin-polarised): 2.2 min (bands at 10 k-points) and 4.5 min (bands at 33 k-points) on 4 vCPUs.", "Together these used 4.9 vCPU-hours and 5 s of an H100."]}}